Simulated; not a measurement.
{"formula": "C16H28Cl6MnN4", "space_group": "P-1", "property": "orbital make-up of the electronic states", "method": {"name": "r²SCAN+rVV10, with Löwdin's projections of the states", "program": "our DFT code", "known_error": "In our tests on 61 crystals, our DFT code and VASP agreed within 0.05 eV on a centre and 1 point on a share nine times in ten, but another choice of orbitals often changes a share by 10 to 60% of itself, and typically moves a centre by 0.1 eV, or by 0.3 for an early metal's d and 0.7 for a metal's p."}, "notes": ["Our DFT code projects the states on free atoms' orbitals, made orthogonal by Löwdin's method, and our own script averages over energy, so counts and shares are approximate.", "A shell's centre is the mean energy of the middle 80% of its filled states, over all its element's atoms, and its marks are the means around their 10% and 90% points. Its count includes its share of the bonds, so a formally empty shell has one too.", "What a shell has below the lowest energy that is counted, as in the 2s bands of N, O and F, is left out, so its count can be short.", "Energies are from the valence-band top, and states are counted down to −12 eV. A shell may have gaps between its marks, so its centre is a mean and needn't be a level. Weight in a distant band can pull a mark far out, and the centre too.", "The shares of the highest filled and the lowest empty state are means over any states that are degenerate with them. Those within 0.3 eV can differ, since a flatter band nearby can outweigh that state.", "The rest of the states lies in shells that aren't named, such as most elements' outer s, or in no orbital, as between the atoms. Most metals' empty p shells aren't projected on, so their neighbours' counts and shares take in part of that weight.", "The remaining notes are on the crystal's structure and ground state.", "Without a U, the gap in r²SCAN+rVV10 of a compound with moments on an open d shell can be several times too narrow.", "r²SCAN+rVV10 can choose the wrong magnetic order, or give one to a crystal that really has none."], "caution": "The crystal's structure or ground state is in some doubt; see the notes after the results.", "structure": {"cell": {"a": 7.429, "b": 8.263, "c": 10.434, "alpha": 101.92, "beta": 99.7, "gamma": 112.48}, "sites": [["N", "2i", 0.1769, 0.4127, 0.8314], ["N", "2i", 0.4203, 0.9712, 0.8162], ["H", "2i", 0.0891, 0.4134, 0.2546], ["H", "2i", 0.1071, 0.2799, 0.8357], ["H", "2i", 0.0922, 0.8795, 0.5305], ["H", "2i", 0.1196, 0.4929, 0.8841], ["H", "2i", 0.206, 0.321, 0.637], ["H", "2i", 0.2479, 0.5532, 0.6885], ["H", "2i", 0.2671, 0.9283, 0.805], ["H", "2i", 0.3286, 0.4688, 0.8815], ["H", "2i", 0.3612, 0.9364, 0.287], ["H", "2i", 0.3792, 0.2202, 0.4192], ["H", "2i", 0.4393, 0.5029, 0.3759], ["H", "2i", 0.433, 0.1219, 0.6782], ["H", "2i", 0.4672, 0.8759, 0.8417], ["H", "2i", 0.4944, 0.0879, 0.8981], ["Mn", "1a", 0, 0, 0], ["C", "2i", 0.0663, 0.6408, 0.3851], ["C", "2i", 0.1504, 0.4146, 0.6869], ["C", "2i", 0.1654, 0.5349, 0.3423], ["C", "2i", 0.1685, 0.7964, 0.4974], ["C", "2i", 0.3642, 0.5855, 0.4119], ["C", "2i", 0.3673, 0.8459, 0.5692], ["C", "2i", 0.4652, 0.7395, 0.5256], ["C", "2i", 0.4749, 0.0125, 0.6915], ["Cl", "2i", 0.0111, 0.0218, 0.244], ["Cl", "2i", 0.1419, 0.7644, 0.9953], ["Cl", "2i", 0.3696, 0.2659, 0.0726]], "relaxed_in": "r²SCAN+rVV10", "starting_structure": "a measured one from the Crystallography Open Database"}, "values": {"filled_shells": {"N 2p": {"electrons_per_atom": 3.7, "centre_eV": -8.72, "lower_mark_eV": -9.8, "upper_mark_eV": -5.6}, "H 1s": {"electrons_per_atom": 0.6, "centre_eV": -6.99, "lower_mark_eV": -9.9, "upper_mark_eV": -4.1}, "Mn 3d": {"electrons_per_atom": 5.2, "centre_eV": -2.0, "lower_mark_eV": -3.5, "upper_mark_eV": -0.2}, "C 2p": {"electrons_per_atom": 2.8, "centre_eV": -5.63, "lower_mark_eV": -9.8, "upper_mark_eV": -2.0}, "Cl 3p": {"electrons_per_atom": 5.7, "centre_eV": -2.34, "lower_mark_eV": -3.5, "upper_mark_eV": -1.6}}, "shares_within_0.3_eV_of_the_valence_band_top_percent": {"Mn 3d": 49, "Cl 3p": 47, "C 2p": 1, "the rest": 2}, "shares_within_0.3_eV_of_the_conduction_band_bottom_percent": {"C 2p": 85, "H 1s": 4, "N 2p": 2, "the rest": 8}, "shares_of_the_highest_filled_state_percent": {"Mn 3d": 49, "Cl 3p": 48, "C 2p": 1, "the rest": 2}, "shares_of_the_lowest_empty_state_percent": {"C 2p": 86, "H 1s": 4, "N 2p": 2, "the rest": 7}, "other_spins_edge_below_the_valence_band_top_eV": 1.47, "other_spins_edge_above_the_conduction_band_bottom_eV": 0.0, "top_and_bottom_have_opposite_spins": false}, "ground_state": {"method": "r²SCAN+rVV10", "program": "our DFT code", "energy_above_hull_meV_per_atom": 107, "magnetic_order": "ferromagnetic", "kind_of_order_is_decided_in_this_method": false}, "notes_on_the_results": {"notes": ["The remaining notes are on the crystal's structure and ground state.", "The magnetic order is undecided, since the lowest states are too close to rank with confidence. The spins lie 7.4 Å or more apart and hardly couple, so they would be paramagnetic at all but the lowest temperatures."]}, "run_times": {"this_property": ["Our DFT code, r²SCAN+rVV10 single point with density of states (55 atoms, 48 k-points, 432-point k-mesh for the density of states, spin-polarised): 9.6 min on 16 vCPUs (AMD EPYC)."]}}